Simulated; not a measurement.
{"formula": "CaH3SBr3", "space_group": "Cm", "property": "relaxed structure and formation energy", "method": {"name": "r²SCAN+rVV10", "program": "dft", "known_error": "On layered crystals in our tests, it missed measured formation enthalpies by 0.08 eV per atom and volumes by 1.9% on average. Its competing phases and elements may have used any of our builds. Put on one zero, their energies agreed within 0.13 meV per atom in nine of ten, but about one magnetic run in fifty ended in another state."}, "notes": ["The hull is built from a list of measured and predicted phases of these elements, in the same method. Most of those were relaxed by a learned potential and then loosely by DFT, which in a few left the potential's cell as it was.", "The formation energy leaves out zero-point energy, which matters with so much hydrogen.", "A label such as Ca1 counts that element's sites, in the structure's order.", "Our list of phases has no other structure of this formula, so none was compared.", "The gap in r²SCAN+rVV10 is typically 20 to 30% too narrow, by our tests."], "values": {"formation_energy_eV_per_atom": -1.01, "energy_above_hull_meV_per_atom": 10, "cohesive_energy_eV_per_atom": 3.1, "band_gap_eV": 4.78, "gap_is_direct": false, "least_direct_gap_eV": 4.8, "density_g_per_cm3": 3.04, "volume_Å3_per_atom": 21.48, "magnetic_order": "none", "dimensions_of_bonding": 2, "is_polar": true, "nearest_neighbours_Å": {"H–S": 1.37, "H–Br": 2.15, "Ca–Br": 2.84}, "neighbours": {"Ca1 and Ca2": "6 Br at 2.84 to 2.94 Å [CaBr₆ octahedron, angles 84 to 97°]", "H1, H3 and H4": "1 S at 1.37 to 1.39 Å, facing 1 Br at 2.27 to 2.47 Å (S–H···Br 149 to 162°)", "H2": "1 S at 1.40 Å, facing 1 Br at 2.15 Å (S–H···Br 174°)", "S1 and S2": "3 H at 1.37 to 1.40 Å", "Br1": "2 Ca at 2.84 and 2.87 Å (148° apart)", "Br2 and Br6": "2 H at 2.28 to 2.47 Å (bonded to other atoms) and 2 Ca at 2.88 to 2.93 Å (Ca–Br–Ca 95 to 147°)", "Br3 and Br5": "1 H at 2.15 to 2.27 Å (bonded to another atom) and 2 Ca at 2.90 to 2.94 Å (Ca–Br–Ca 95 to 96°)", "Br4": "2 Ca at 2.88 Å (97° apart)"}, "lowest_mixture_of_other_formulas": [{"formula": "H3SBr", "space_group": "R3m", "share_of_atoms": 0.625, "formation_energy_eV_per_atom": -0.253, "structure_is_from": "OQMD"}, {"formula": "CaBr2", "space_group": "R-3m", "share_of_atoms": 0.375, "formation_energy_eV_per_atom": -2.298, "structure_is_from": "Alexandria"}], "energy_above_that_mixture_meV_per_atom": 10}, "structure": {"cell": {"a": 14.414, "b": 4.317, "c": 11.045, "beta": 90.14}, "sites": [["Ca", "2a", 0, 0, 0], ["Ca", "2a", 0.001, 0, 0.4956], ["H", "2a", 0.2739, 0, 0.6124], ["H", "2a", 0.6861, 0, 0.1343], ["H", "4b", 0.2927, 0.2765, 0.2071], ["H", "4b", 0.308, 0.2234, 0.7605], ["S", "2a", 0.2431, 0, 0.7313], ["S", "2a", 0.7325, 0, 0.2461], ["Br", "2a", 0.0557, 0, 0.2464], ["Br", "2a", 0.3663, 0, 0.0371], ["Br", "2a", 0.3677, 0, 0.448], ["Br", "2a", 0.6263, 0, 0.5513], ["Br", "2a", 0.6297, 0, 0.9536], ["Br", "2a", 0.9429, 0, 0.7499]], "relaxed_in": "r²SCAN+rVV10", "before_relaxation": {"source": "a calculated one from the Alexandria database", "space_group": "Cm", "cell": {"a": 15.55, "b": 4.416, "c": 11.085, "beta": 90.15}, "sites": [["Ca", "2a", 0, 0, 0], ["Ca", "2a", 0.0037, 0, 0.4885], ["H", "2a", 0.2922, 0, 0.5901], ["H", "2a", 0.6818, 0, 0.1152], ["H", "4b", 0.2861, 0.2808, 0.1788], ["H", "4b", 0.3196, 0.2191, 0.7401], ["S", "2a", 0.2585, 0, 0.7088], ["S", "2a", 0.7314, 0, 0.2236], ["Br", "2a", 0.0636, 0, 0.2414], ["Br", "2a", 0.3751, 0, 0.042], ["Br", "2a", 0.378, 0, 0.4367], ["Br", "2a", 0.617, 0, 0.5481], ["Br", "2a", 0.6185, 0, 0.9458], ["Br", "2a", 0.939, 0, 0.747]]}}, "notes_on_the_results": {"notes": ["DFT reaches this structure both by itself and after a learned potential has taken the relaxation's first steps. No distortion of lower symmetry was looked for, except any that an order of spins or orbitals brings, so the crystal may be unstable against one.", "Through its 6 Br, each Ca shares edges with 2 Ca, and corners with 2 Ca (Ca–Br–Ca 147 to 148°). That count leaves out S.", "The strongest bonds, judged by their lengths, form layers and separate H₃S groups, and the shortest contact between those is H–Br at 2.15 Å. Between atoms other than H it is S–Br at 3.34 Å.", "The formation energy is relative to fcc Ca, H₂ molecules, orthorhombic S₈ and solid Br₂.", "The CaBr₂ in the mixture lies 7 meV per atom below a measured form, which is in space group Pnnm (COD 4031227).", "No moments survive from a start with parallel spins.", "The band gap is indirect, from Γ to the zone-boundary point k = (1, 0, 0). The least direct gap lies at the zone-boundary point k = (1, 0, 0). Here k is in the reciprocal axes of the conventional cell."]}, "run_times": {"relaxation_and_ground_state": ["The learned potential PET-MAD, first guess at the structure, which DFT may not use (16 atoms): 15 s on 4 vCPUs (Intel Xeon).", "r²SCAN+rVV10 single point, 2 runs (16 atoms, 24 k-points, spin-polarised): 20 to 21 s each on 4 vCPUs (Intel Xeon).", "r²SCAN+rVV10 relaxation, 4 runs (16 atoms): from 5 s (108 k-points, 2 steps) to 13 s (24 k-points, 8 steps) on 16 vCPUs, summing to 35 s.", "r²SCAN+rVV10 single point with band energies (16 atoms, 24 k-points, bands at 63 k-points): 7 s on 16 vCPUs (AMD EPYC).", "r²SCAN+rVV10 single point with band energies (16 atoms, 24 k-points, bands at 17 k-points): 36 s on 4 vCPUs (Intel Xeon).", "Together these used 17 vCPU-minutes."]}}